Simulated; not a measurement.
{"formula": "LaRuGeO", "space_group": "P4/nmm", "property": "optical response and colour of a metal", "method": {"name": "r²SCAN+rVV10", "program": "dft", "known_error": "In our tests on 21 metals, its reflectance near 633 nm missed the measured one by 4 percentage points in the median, but by 19 to 28 in copper, TiN and AuAl₂, and in an earlier test by 38 in VN."}, "notes": ["The spectrum is that of independent particles, without local fields or spin–orbit coupling. The free electrons' damping isn't calculated, but taken as 0.1 eV. The transitions between bands are smeared by 0.1 eV, and their lifetimes, which would smooth peaks and dips, are left out.", "A reflectance is a flat surface's at normal incidence, and the colour is that of its mirror reflection in daylight. They and ε are means over polarisations. The film is free-standing and has that mean ε, and the sunlight is AM1.5G. The sphere is far smaller than the wavelength, and a value for a range is a mean over photon energy. The dip is the lowest clear local minimum from 390 to 750 nm, and its place is only rough.", "r²SCAN+rVV10 misplaces the f levels of La, so the transitions from or to them are unreliable.", "The lowest plasmon is taken as the first energy at which ε₁ rises through zero with an ε₂ under 2, or under 5 if that zero is sharp. The strongest peak of energy loss can lie far higher. Over 8 eV ε₁ often grazes zero, so the plasmon can be many eV wide, and another zero could have counted. Its energy hasn't been tested against measurement."], "structure": {"origin_choice": 2, "cell": {"a": 4.241, "c": 8.158}, "sites": [["La", "2c", 0.25, 0.25, 0.3602], ["Ru", "2a", 0.75, 0.25, 0], ["Ge", "2c", 0.25, 0.25, 0.8652], ["O", "2b", 0.75, 0.25, 0.5]], "relaxed_in": "r²SCAN+rVV10", "starting_structure": "a calculated one from the Alexandria database"}, "values": {"unscreened_plasma_energy_of_free_electrons_eV": 2.93, "least_unscreened_plasma_energy_over_polarisations_eV": 0.48, "polarisation_of_plasmon_and_onset": "across c", "lowest_plasmon_eV": 14.04, "interband_onset_eV": null, "reflectance_percent": {"450 nm": 31, "550 nm": 35, "633 nm": 28, "650 nm": 25}, "permittivity_at_633_nm": {"ε1": 8.6, "ε2": 4.3}, "dip_in_reflectance": {"wavelength_nm": 700, "reflectance_percent": 22}, "interband_ε2": {"0.5 eV": 17, "0.75 eV": 13, "1 eV": 14, "1.25 eV": 8.1, "1.5 eV": 4.5, "2 eV": 5.0, "3 eV": 6.8, "5 eV": 6.1}, "colour_CIELAB": {"L*": 65, "a*": -9, "b*": 3, "C*": 9}, "sunlight_absorbed_by_an_opaque_piece_percent": 63, "daylight_through_a_10_nm_film_percent": 45, "width_of_hyperbolic_range_eV": 0.11, "absorption_of_a_small_sphere_in_water_um2_per_um3": {"400 to 700 nm": 13, "700 to 1350 nm": 10}, "mean_interband_ε2_from_800_to_2500_nm": 11}, "ground_state": {"method": "r²SCAN+rVV10", "program": "dft", "energy_above_hull_meV_per_atom": 59, "magnetic_order": "none"}, "notes_on_the_results": {"notes": ["The free electrons' plasma energy is 2.93 eV (3.6 across c and 0.5 along c). The plasmon is given for light polarised across c, where the crystal conducts best. That polarisation's ε₁ first rises through zero at 1.56 eV, but with an ε₂ of 5.1 that is too damped to count as a plasmon. The lowest zero that is sharp, or has little loss, is the plasmon at 14.04 eV.", "Up to 8 eV, the mean ε₂ of the transitions between bands has local peaks of 17 at 0.5 eV, 9.7 at 2.4 eV, 6.8 at 5.2 eV and 6.8 at 7.4 eV. For light polarised across c, the ε₂ of the transitions between bands is already over 1 at 0.3 eV, the lowest energy that is looked at, so no onset is given. A clear window, in which it stays under 1 just above the plasmon, is looked for only where the plasmon lies under 5 eV.", "At 633 nm, depending on the polarisation, it reflects 29% across c and 24% along c, a contrast of 5 points.", "Between 0.5 and 5 eV, a small sphere of it in water absorbs with its most prominent peak at 1.52 eV, where its cross-section for each volume is 17 μm² per μm³ and ε is −0.91 + 5.7i for the polarisation that absorbs most. By 5 eV that cross-section has risen further, to 40. The sphere's plasmon needs ε₁ near −3.5 and a small ε₂.", "From 0.3 eV, the lowest energy that is looked at, to 0.41 eV the crystal is hyperbolic: ε₁ is negative for one polarisation and positive for another, and in both larger in size than ε₂. The loss matters least at 0.30 eV, where ε is −93 + 60i across c and 9.5 + 1.5i along c. Its upper end is set by the negative ε₁, and just beyond it ε is −41 + 41i across c."]}, "run_times": {"this_property": ["r²SCAN+rVV10 single point with independent-particle optics (8 atoms, 400 k-points, 100-point k-mesh for the optics, 126 bands, k·p interpolation between the k-points): 54 s on 4 vCPUs (AMD EPYC)."]}}